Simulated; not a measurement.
{"formula": "Sr3InRhO6", "space_group": "R-3c", "property": "infrared spectrum", "method": {"name": "r²SCAN, from the harmonic vibrations at Γ and the Born charges", "program": "dft", "known_error": "In our tests of r²SCAN on 200 measured infrared and Raman lines of 41 crystals, half of the frequencies were within 1.6% and nine in ten within 7%, soft ones worst, but no intensity was compared with a measurement."}, "notes": ["By symmetry, the optical modes are 4A1g + 10Eg, seen in Raman spectra alone; 6A2u + 11Eu, seen in infrared spectra alone; and 5A1u + 6A2g, seen in neither.", "The lines are at their harmonic, transverse frequencies. Stability away from Γ wasn't calculated. Intensities are areas, averaged over directions and for a mole of the formula as it's written. A relative one has the largest as 100, and is null where symmetry forbids the line. Brackets give the direction of the field that is absorbed. Only the main shares of the kinetic energy are given. A line with no motion named may still stretch bonds.", "The remaining notes are on the crystal's structure and ground state.", "The gap of an oxide of Zn, Cd, In or tetravalent Sn in r²SCAN is often half the real one."], "caution": "Some of these results are doubtful; see the notes after them.", "values": {"infrared_active_lines": 17, "strongest_line_cm-1": 527, "its_intensity_km_per_mol": 1142, "total_intensity_km_per_mol": 6105, "highest_polar_longitudinal_frequency_cm-1": 601, "lines": [{"frequency_cm-1": 103, "symmetry": "Eg", "relative_intensity": null, "raman_active": true, "kinetic_energy": "In 55%, Sr 36%"}, {"frequency_cm-1": 115, "symmetry": "A2g", "relative_intensity": null, "raman_active": false, "kinetic_energy": "Sr 91%"}, {"frequency_cm-1": 117, "symmetry": "Eg", "relative_intensity": null, "raman_active": true, "kinetic_energy": "Sr 87%"}, {"frequency_cm-1": 117, "symmetry": "A2u (∥ c)", "relative_intensity": 6, "raman_active": false, "kinetic_energy": "Sr 67%, In 22%"}, {"frequency_cm-1": 120, "symmetry": "Eu (⊥ c)", "relative_intensity": 0, "raman_active": false, "kinetic_energy": "Sr 95%"}, {"frequency_cm-1": 123, "symmetry": "A1g", "relative_intensity": null, "raman_active": true, "kinetic_energy": "Sr 98%"}, {"frequency_cm-1": 131, "symmetry": "A2u (∥ c)", "relative_intensity": 3, "raman_active": false, "kinetic_energy": "Sr 84%"}, {"frequency_cm-1": 147, "symmetry": "Eu (⊥ c)", "relative_intensity": 0, "raman_active": false, "kinetic_energy": "Sr 42%, Rh 38%"}, {"frequency_cm-1": 156, "symmetry": "A2g", "relative_intensity": null, "raman_active": false, "kinetic_energy": "Sr 71%, In 25%"}, {"frequency_cm-1": 159, "symmetry": "Eg", "relative_intensity": null, "raman_active": true, "kinetic_energy": "Sr 89%"}, {"frequency_cm-1": 162, "symmetry": "Eu (⊥ c)", "relative_intensity": 0, "raman_active": false, "kinetic_energy": "In 52%, Rh 26%"}, {"frequency_cm-1": 173, "symmetry": "A1u", "relative_intensity": null, "raman_active": false, "kinetic_energy": "Sr 94%"}, {"frequency_cm-1": 175, "symmetry": "Eu (⊥ c)", "relative_intensity": 59, "raman_active": false, "kinetic_energy": "Sr 54%, Rh 27%"}, {"frequency_cm-1": 186, "symmetry": "Eu (⊥ c)", "relative_intensity": 43, "raman_active": false, "kinetic_energy": "Sr 49%, Rh 30%"}, {"frequency_cm-1": 195, "symmetry": "Eg", "relative_intensity": null, "raman_active": true, "kinetic_energy": "Sr 82%"}, {"frequency_cm-1": 203, "symmetry": "A2g", "relative_intensity": null, "raman_active": false, "kinetic_energy": "In 50%, Sr 27%, O 22%"}, {"frequency_cm-1": 223, "symmetry": "A2g", "relative_intensity": null, "raman_active": false, "kinetic_energy": "O 88%"}, {"frequency_cm-1": 229, "symmetry": "A1g", "relative_intensity": null, "raman_active": true, "kinetic_energy": "O 98%"}, {"frequency_cm-1": 233, "symmetry": "A1u", "relative_intensity": null, "raman_active": false, "kinetic_energy": "Rh 66%, O 28%"}, {"frequency_cm-1": 259, "symmetry": "A2u (∥ c)", "relative_intensity": 21, "raman_active": false, "kinetic_energy": "O 74%, In 17%"}, {"frequency_cm-1": 266, "symmetry": "A2u (∥ c)", "relative_intensity": 43, "raman_active": false, "kinetic_energy": "O 48%, In 31%, Rh 20%"}, {"frequency_cm-1": 271, "symmetry": "Eg", "relative_intensity": null, "raman_active": true, "kinetic_energy": "O 98%"}, {"frequency_cm-1": 289, "symmetry": "Eg", "relative_intensity": null, "raman_active": true, "kinetic_energy": "O 84%"}, {"frequency_cm-1": 290, "symmetry": "A1u", "relative_intensity": null, "raman_active": false, "kinetic_energy": "O 98%"}, {"frequency_cm-1": 320, "symmetry": "Eu (⊥ c)", "relative_intensity": 8, "raman_active": false, "kinetic_energy": "O 95%"}, {"frequency_cm-1": 354, "symmetry": "Eu (⊥ c)", "relative_intensity": 20, "raman_active": false, "kinetic_energy": "O 90%"}, {"frequency_cm-1": 359, "symmetry": "Eg", "relative_intensity": null, "raman_active": true, "kinetic_energy": "O 96%"}, {"frequency_cm-1": 377, "symmetry": "Eu (⊥ c)", "relative_intensity": 30, "raman_active": false, "kinetic_energy": "O 88%"}, {"frequency_cm-1": 383, "symmetry": "Eg", "relative_intensity": null, "raman_active": true, "kinetic_energy": "O 99%"}, {"frequency_cm-1": 402, "symmetry": "Eu (⊥ c)", "relative_intensity": 9, "raman_active": false, "kinetic_energy": "O 97%"}, {"frequency_cm-1": 406, "symmetry": "A2g", "relative_intensity": null, "raman_active": false, "kinetic_energy": "O 85%"}, {"frequency_cm-1": 436, "symmetry": "A2u (∥ c)", "relative_intensity": 86, "raman_active": false, "kinetic_energy": "O 79%, Rh 19%"}, {"frequency_cm-1": 462, "symmetry": "A1g", "relative_intensity": null, "raman_active": true, "kinetic_energy": "O 100%"}, {"frequency_cm-1": 472, "symmetry": "A2u (∥ c)", "relative_intensity": 57, "raman_active": false, "kinetic_energy": "O 75%, Rh 21%", "motion": "stretches Rh–O"}, {"frequency_cm-1": 488, "symmetry": "Eu (⊥ c)", "relative_intensity": 51, "raman_active": false, "kinetic_energy": "O 79%, Rh 21%", "motion": "stretches Rh–O"}, {"frequency_cm-1": 498, "symmetry": "A1u", "relative_intensity": null, "raman_active": false, "kinetic_energy": "O 73%, Rh 27%", "motion": "stretches Rh–O"}, {"frequency_cm-1": 516, "symmetry": "A1u", "relative_intensity": null, "raman_active": false, "kinetic_energy": "O 100%"}, {"frequency_cm-1": 527, "symmetry": "Eu (⊥ c)", "relative_intensity": 100, "raman_active": false, "kinetic_energy": "O 84%", "motion": "stretches Rh–O"}, {"frequency_cm-1": 531, "symmetry": "Eg", "relative_intensity": null, "raman_active": true, "kinetic_energy": "O 100%", "motion": "stretches Rh–O"}, {"frequency_cm-1": 552, "symmetry": "Eg", "relative_intensity": null, "raman_active": true, "kinetic_energy": "O 100%", "motion": "stretches Rh–O"}, {"frequency_cm-1": 555, "symmetry": "A2g", "relative_intensity": null, "raman_active": false, "kinetic_energy": "O 100%", "motion": "stretches Rh–O"}, {"frequency_cm-1": 578, "symmetry": "A1g", "relative_intensity": null, "raman_active": true, "kinetic_energy": "O 100%", "motion": "stretches Rh–O"}]}, "structure": {"cell": {"a": 9.631, "c": 11.425}, "sites": [["Sr", "18e", 0.3694, 0, 0.25], ["In", "6a", 0, 0, 0.25], ["Rh", "6b", 0, 0, 0], ["O", "36f", 0.0206, 0.1748, 0.385]], "relaxed_in": "r²SCAN", "starting_structure": "a calculated one from the Materials Project"}, "ground_state": {"method": "r²SCAN", "program": "dft", "energy_above_hull_meV_per_atom": 0, "magnetic_order": "none"}, "notes_on_the_results": {"notes": ["The second strongest line, at 436 cm⁻¹, is 86% as strong as the strongest, so a small error could make them change places.", "The Born charges, as means over directions and each element's atoms, are 2.64 for Sr, 2.93 for In, 1.62 for Rh and −2.08 for O."]}, "run_times": {"this_property": ["r²SCAN DFPT Γ-point phonons, permittivity and Born charges with their ground state (22 atoms, 54 k-points, 54-point k-mesh for the density and further k-points of its own for the field's response): 60 s on 16 vCPUs (AMD EPYC)."]}}